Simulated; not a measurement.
{"formula": "BaAlRuO6", "space_group": "P312", "property": "refractive index and optical absorption", "method": {"name": "r²SCAN by independent particles, moved to HSE06's gap, without excitons, local fields, phonons or spin–orbit coupling", "program": "dft", "known_error": "We have no test on magnets, and in our tests on 54 other crystals with direct gaps over 1.2 eV, it missed the refractive index measured below the gap by 3% on average."}, "notes": ["The onsets share the error of HSE06's gap. In our one test on a magnet of a 4d or 5d metal HSE06's gap was about 2 eV wider than the measured one, and in 44 magnetic insulators of 3d metals it missed by 0.7 eV on average.", "The remaining notes are on the crystal's structure and ground state.", "r²SCAN can choose the wrong magnetic order, or give one to a crystal that really has none."], "caution": "Some of these results are doubtful; see the notes after them.", "structure": {"cell": {"a": 5.073, "c": 5.644}, "sites": [["Ba", "1a", 0, 0, 0], ["Al", "1d", "1/3", "2/3", 0.5], ["Ru", "1f", "2/3", "1/3", 0.5], ["O", "6l", 0.411, 0.0017, 0.6932]], "relaxed_in": "r²SCAN", "starting_structure": "a calculated one from the Alexandria database"}, "values": {"refractive_index_at_long_wavelengths": 2.42, "electronic_permittivity": 5.87, "refractive_index_at_589_nm": 2.7, "refractive_index_at_589_nm_by_polarisation": {"across c": 2.68, "along c": 2.77}, "birefringence_at_long_wavelengths": 0.094, "birefringence_at_589_nm": 0.387, "abbe_number": null, "onset_of_direct_absorption_at_1_per_μm_eV": 1.83, "onset_above_band_gap_eV": 0.08, "onset_of_direct_absorption_at_10_per_μm_eV": 2.37, "direct_absorption_at_589_nm_per_μm": 8.7, "efficiency_of_an_ideal_solar_cell_0.5_μm_thick_by_direct_absorption_percent": 25.2}, "ground_state": {"method": "r²SCAN", "program": "dft", "energy_above_hull_meV_per_atom": 95, "magnetic_order": "antiferromagnetic"}, "notes_on_the_results": {"notes": ["Every transition is moved up by 1.17 eV, which makes the least direct gap 1.79 eV, as in HSE06. The band gap in HSE06 is 1.76 eV, and without phonons nothing is absorbed between the two.", "The transition across r²SCAN's least direct gap is weak: its Kane energy 2|p|²/m is 0.01 eV, as a mean over polarisations (0.02 across c and 0.00 along c). No transition at that point up to 3.0 eV higher has a mean Kane energy of 1 eV.", "Some polarisation reaches 1 per μm at 1.80 eV, and at 1.99 eV all of them do, a spread of 0.19 eV. By axis, it is first reached at 1.81 eV across c and 1.98 eV along c.", "Up to 9 eV, the mean ε₂, smoothed by 0.1 eV, has peaks of 8.8 at 3.7 eV, 4.8 at 7.3 eV and 3.2 at 8.5 eV.", "Light of 589 nm lies above the direct gap, so the index there is the real part of a complex one, which we haven't tested and which can change fast with the wavelength. The mean index doesn't rise from 656 nm to 486, where it is 2.89 and 2.77, so it has no Abbe number.", "Sunlight (AM1.5G) offers 20.9 mA/cm² above the band gap of 1.76 eV, of which a film 500 nm thick on a mirror, with no reflection at its front, absorbs 18.8. With only the radiative loss of a perfect absorber with that gap, a film's efficiency would be 25.2%. That is as uncertain as the absorption near the edge.", "The shift exceeds the gap that it corrects, so the strength of the absorption near the edge is uncertain. Where that absorption is strong, the index is uncertain too, even at long wavelengths. In a magnet one shift for all transitions is crude, and those within an ion's own shell, which colour many such crystals, are missing.", "The order of its spins splits polarisations that the given structure makes alike, so the spread of the onsets is unsure, and the birefringence may owe something to that order.", "HSE06 can hold up moments and open a false gap in a compound of a 4d or 5d metal that is really a metal, as many ruthenates and molybdates are.", "The remaining notes are on the crystal's structure and ground state.", "Without a U, the gap in r²SCAN of a compound with moments on an open d shell can be several times too narrow.", "The ground state leaves out spin–orbit coupling, which is strong on Ru, and can change or remove the moments, and with them the order and any gap."]}, "run_times": {"this_property": ["HSE06 single point with band energies (18 atoms, 32 k-points, bands at 2 k-points, spin-polarised): 53 s on 16 vCPUs (AMD EPYC).", "r²SCAN single point with independent-particle optics (18 atoms, 256 k-points, 140 bands, k·p interpolation between the k-points, spin-polarised): 1.9 min on 16 vCPUs (AMD EPYC).", "r²SCAN single point with independent-particle optics (18 atoms, 256 k-points, 1 k-point for the optics, 44 empty bands, spin-polarised): 50 s on 16 vCPUs (AMD EPYC).", "Together these used 59 vCPU-minutes."]}}